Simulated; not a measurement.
{"material": "Fm-3m CoSi₂(111) on Fm-3m Ir(100)", "family": "joints between two conductors", "design": {"substrate": "Ir", "film": "CoSi2", "fit": 1}, "method": "One abrupt interface between two stoichiometric slabs in vacuum, at 0 K, with the film strained to the substrate. Indices are on the axes of each space group's standard setting. Each crystal was relaxed beforehand in r²SCAN+rVV10 in VASP. The learned potential PET-MAD ranked its faces and endings, and with D3 chose the arrangement, and but for magnetic metals and some other magnets set the film's thinning and inner displacements and each slab's far face, which DFT holds as they are. r²SCAN+rVV10 in our DFT code (PAW, 480 eV, dipole correction) relaxed up to 6 Å on each side of the interface, and the same atoms of each slab alone, for up to three pairs of endings. The values are those of the pair with the highest work of separation less the cost of its two cuts, which is the potential's less what the bare slabs gain in DFT.", "check_against_measurements": {"summary": "The works were compared with published values for 30 pairs. The 6 pairs of solid elements, whose values rest on estimated surface energies, were 0.27 J/m² off (root mean square), but the 24 of a metal on a carbide, nitride or boride, mostly measured as liquid drops and then raised by 28% (the median by which the solid metals' calculated surface energies exceed their liquids' measured surface tensions), were 1.3 J/m² too high on average, and their differences hardly beat predicting none (1.15 against 1.26 J/m²). The work functions of 41 faces, nearly all of elements, were 0.31 eV off, and 0.11 eV too low on average. Works between other compounds, and the distance, are unchecked. About a fifth of the library was added after this comparison: most of its magnets, ordered alloys and semimetals, every crystal of over 24 atoms, and those with Pr, Nd or a noble gas.", "properties": {"work of separation": {"bar": "missed, with an error in a change of 1.18 J/m², against a bar of 0.45 and 1.44 for predicting no change", "least_change_taken_as_resolved": "1.45 J/m²"}, "contact potential": {"bar": "missed, with an error in a change of 0.41 eV, against a bar of 0.30 and 0.82 for predicting no change", "least_change_taken_as_resolved": "0.45 eV"}}}, "warnings": ["Nothing tests how far the two crystals would react in time, or whether this interface could be grown. Other faces, endings or oxygen contents can give very different values."], "substrate": {"formula": "Ir", "space_group": "Fm-3m", "lattice_lengths_A": [3.833, 3.833, 3.833], "face": "(100)", "cells_in_the_ending": 1, "outer_planes_before_relaxing": "Ir, Ir at 1.9 Å", "bare_work_function_eV": 5.72}, "film": {"formula": "CoSi2", "space_group": "Fm-3m", "lattice_lengths_A": [5.308, 5.308, 5.308], "face": "(111)", "cells_in_the_ending": 1, "outer_planes_before_relaxing": "Si, Co at 0.8 Å, Si at 1.5 Å", "on_the_relaxed_bare_face": "each element's outermost atom lies at a depth of 0.0 Å for Si and 0.6 Å for Co", "note": "The lattice lengths are the unstrained crystal's, and the bare levels the strained film's.", "bare_work_function_eV": 5.25}, "fit": "3 cells of CoSi₂(111) on 5 of Ir(100), with [10-1] along [001], in 36.7 Å² and 71 atoms; the film is strained by +2.1% and −1.7% in the plane and +0.1% along its normal", "values": {"work_of_separation_J_per_m2": 4.87, "shortest_distance_across_A": 2.27, "contact_potential_eV": -0.48}, "standard_errors": {}, "definitions": {"work_of_separation_J_per_m2": "The energy to part the interface into two relaxed slabs, with the film still strained.", "shortest_distance_across_A": "The shortest distance between an atom of the substrate and one of the film.", "contact_potential_eV": "The film's work function less the substrate's, on the bare faces that join."}, "search": ["the learned potential PET-MAD, with D3's dispersion, relaxed 32 placings, and has a work of separation of 4.72 J/m² for this one", "CoSi₂ ends, before relaxing and in one cell of its face, in Si, Co at 0.8 Å, Si at 1.5 Å"], "other_endings": [], "bonding": "shortest distance across 2.27 Å (Si–Ir, the film's atom first); contacts within 1.17 times their covalent radii and 0.7 Å of both atoms' shortest: Si–Ir 30.0 per nm² at 2.27–2.95 Å, Co–Ir 16.3 per nm² at 2.61–2.96 Å", "structure": {"cell_A": [[2.71, 2.71, 0.0], [-8.13, 5.42, 0.0], [0.0, 0.0, 38.4]], "symbols": "Ir Ir Ir Ir Ir Ir Ir Ir Ir Ir Ir Ir Ir Ir Ir Ir Ir Ir Ir Ir Ir Ir Ir Ir Ir Ir Ir Ir Ir Ir Ir Ir Ir Ir Ir Si Co Si Si Co Si Si Co Si Si Co Si Si Co Si Si Co Si Si Co Si Si Co Si Si Co Si Si Co Si Si Co Si Si Co Si", "substrate_atoms": 35, "positions_from_the_learned_potential_A": [[-5.41, 5.41, 7.3], [-4.06, 6.77, 9.12], [-5.42, 5.42, 11.05], [-4.07, 6.78, 12.98], [-5.41, 5.41, 14.9], [-4.08, 6.8, 16.78], [-5.4, 5.4, 18.59], [-2.7, 2.7, 7.3], [-1.35, 4.06, 9.12], [-2.71, 2.71, 11.05], [-1.36, 4.07, 12.98], [-2.69, 2.7, 14.91], [-1.34, 4.06, 16.8], [-2.82, 2.85, 19.55], [-2.7, 5.41, 7.3], [-4.06, 4.06, 9.12], [-2.71, 5.42, 11.05], [-4.07, 4.07, 12.98], [-2.71, 5.42, 14.88], [-4.03, 4.03, 16.79], [-2.7, 5.42, 18.54], [-5.41, 8.12, 7.3], [-6.77, 6.77, 9.12], [-5.42, 8.13, 11.05], [1.36, 1.36, 12.98], [-0.01, 0.01, 14.91], [1.34, 1.38, 16.87], [-0.01, 0.01, 18.8], [0.01, 2.7, 7.3], [-1.35, 1.35, 9.12], [0.0, 2.71, 11.05], [-1.36, 1.36, 12.98], [0.01, 2.7, 14.91], [-1.36, 1.36, 16.84], [-0.08, 2.81, 18.74], [-2.78, 2.83, 31.1], [-4.3, 4.34, 30.48], [-2.2, 4.96, 29.71], [-4.29, 4.34, 28.18], [-2.2, 4.96, 27.41], [-2.82, 2.87, 26.64], [-2.21, 4.96, 25.11], [-2.84, 2.88, 24.3], [-4.35, 4.41, 23.54], [-2.8, 2.84, 22.07], [-4.36, 4.41, 21.2], [-2.26, 5.01, 20.73], [0.84, 1.92, 31.1], [-0.68, 3.44, 30.48], [-1.3, 1.35, 29.71], [-0.67, 3.44, 28.18], [-1.3, 1.35, 27.41], [0.79, 1.97, 26.64], [-1.32, 1.38, 25.13], [0.77, 2.0, 24.39], [-0.74, 3.49, 23.55], [0.77, 2.01, 22.16], [-0.73, 3.46, 21.19], [-1.25, 1.27, 20.39], [-3.68, 6.44, 31.1], [-5.2, 7.96, 30.48], [-5.82, 5.86, 29.71], [-5.19, 7.96, 28.18], [-5.81, 5.86, 27.41], [-3.72, 6.49, 26.64], [-5.82, 5.88, 25.11], [-3.72, 6.48, 24.34], [-7.97, 5.32, 23.66], [-3.74, 6.51, 22.09], [-7.96, 5.33, 21.42], [-5.94, 6.02, 20.71]], "relaxed_positions_A": [[-5.41, 5.41, 7.3], [-4.06, 6.77, 9.12], [-5.42, 5.42, 11.05], [-4.07, 6.78, 12.98], [-5.42, 5.42, 14.89], [-4.07, 6.79, 16.78], [-5.39, 5.4, 18.61], [-2.7, 2.7, 7.3], [-1.35, 4.06, 9.12], [-2.71, 2.71, 11.05], [-1.36, 4.07, 12.98], [-2.69, 2.69, 14.91], [-1.35, 4.06, 16.78], [-2.84, 2.84, 19.58], [-2.7, 5.41, 7.3], [-4.06, 4.06, 9.12], [-2.71, 5.42, 11.05], [-4.07, 4.07, 12.98], [-2.71, 5.42, 14.87], [-4.04, 4.04, 16.79], [-2.7, 5.41, 18.54], [-5.41, 8.12, 7.3], [-6.77, 6.77, 9.12], [-5.42, 8.13, 11.05], [1.36, 1.36, 12.98], [-0.01, 0.01, 14.92], [1.34, 1.37, 16.86], [0.0, 0.01, 18.79], [0.01, 2.7, 7.3], [-1.35, 1.35, 9.12], [0.0, 2.71, 11.05], [-1.36, 1.36, 12.98], [0.01, 2.71, 14.9], [-1.36, 1.37, 16.83], [-0.09, 2.8, 18.74], [-2.81, 2.88, 31.14], [-4.33, 4.39, 30.52], [-2.24, 5.01, 29.75], [-4.32, 4.39, 28.23], [-2.23, 5.01, 27.45], [-2.85, 2.92, 26.68], [-2.22, 4.96, 25.15], [-2.85, 2.88, 24.34], [-4.37, 4.4, 23.56], [-2.82, 2.83, 22.1], [-4.38, 4.39, 21.2], [-2.28, 5.0, 20.74], [0.8, 1.97, 31.14], [-0.72, 3.49, 30.52], [-1.33, 1.4, 29.75], [-0.71, 3.49, 28.23], [-1.33, 1.4, 27.45], [0.76, 2.02, 26.68], [-1.34, 1.38, 25.17], [0.75, 1.99, 24.43], [-0.76, 3.49, 23.57], [0.74, 1.99, 22.19], [-0.73, 3.45, 21.19], [-1.25, 1.26, 20.37], [-3.72, 6.49, 31.14], [-5.24, 8.01, 30.52], [-5.85, 5.91, 29.75], [-5.23, 8.01, 28.23], [-5.85, 5.91, 27.45], [-3.76, 6.54, 26.68], [-5.84, 5.87, 25.15], [-3.74, 6.48, 24.37], [-7.99, 5.32, 23.69], [-3.77, 6.5, 22.12], [-8.01, 5.31, 21.45], [-5.97, 5.99, 20.72]], "largest_force_eV_per_A": 0.021}, "run_times": ["structure search with the learned potential PET-MAD and D3 (71 atoms): 76 s on 16 vCPUs (Intel Xeon).", "r²SCAN+rVV10 relaxation of a slab in our DFT code, 3 runs (35 to 71 atoms): 40 to 89 s each on 16 vCPUs (AMD EPYC, Intel Xeon).", "r²SCAN+rVV10 single point of a slab in our DFT code, 3 runs (35 to 71 atoms): 24 to 397 s each on 16 vCPUs (AMD EPYC)."]}